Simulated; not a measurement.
{"formula": "Pd6BiSe", "space_group": "R-3m", "property": "electric field gradients and quadrupole couplings", "method": {"name": "r²SCAN", "program": "dft", "known_error": "In our tests on 74 crystals, 83 quadrupole couplings of various elements lay typically 10% from the measured ones, and within 25% four times in five, though small ones can be far off."}, "notes": ["The gradients are for atoms at rest. Vzz is the tensor's principal value of largest size. A coupling is the size of eQVzz/h, for the isotope's tabulated quadrupole moment Q (Stone, IAEA, INDC(NDS)-0833, 2021, and for Bi arXiv:2503.19488). A site's number counts its element's sites in the structure's order. The gradients are calculated with harder PAW data than usual, which can change the gradients at elements other than Bi by about a tenth.", "Spin–orbit coupling is left out, which can move the gradients at and beside Bi. In our tests it moved some heavy elements' by next to nothing, and Bi's in Bi₂Se₃ by over half."], "caution": "Some of these results are doubtful; see the notes after them.", "structure": {"cell": {"a": 4.562, "c": 22.044}, "sites": [["Pd", "6c", 0, 0, 0.1325], ["Pd", "6c", 0, 0, 0.2565], ["Pd", "6c", 0, 0, 0.3838], ["Bi", "3a", 0, 0, 0], ["Se", "3b", 0, 0, 0.5]], "relaxed_in": "r²SCAN", "starting_structure": "a calculated one from the Alexandria database"}, "values": {"sites": {"Pd1": {"Vzz_1e21_V_per_m2": null}, "Pd2": {"Vzz_1e21_V_per_m2": null}, "Pd3": {"Vzz_1e21_V_per_m2": null}, "Bi": {"Vzz_1e21_V_per_m2": 0.94, "asymmetry": 0.0, "Vzz_axis": "along c (towards a neighbouring Pd)", "isotope": "209Bi", "quadrupole_coupling_size_MHz": 9.59, "highest_NQR_line_MHz": 1.6}, "Se": {"Vzz_1e21_V_per_m2": -3.51, "asymmetry": 0.0}}}, "ground_state": {"method": "r²SCAN", "program": "dft", "energy_above_hull_meV_per_atom": 94, "magnetic_order": "none"}, "notes_on_the_results": {"notes": ["In 10²¹ V/m², Vzz comes out as +0.25 (asymmetry 0.00) at Pd1, +1.1 (asymmetry 0.00) at Pd2 and +1.77 (asymmetry 0.00) at Pd3. That isn't given as a value, since it's what is left of large parts that cancel, on which our codes have disagreed.", "At Bi, a coarser mesh of k-points changes the gradient by 16%.", "By Löwdin's projections, Bi's p orbital along the axis of Vzz holds 1.04 electrons, and the two across it 1.03 each on average. These counts move charge from anions to cations, so they compare only between sites with like neighbours, and to about 0.03 electron. In our tests an imbalance of under 0.2 electron followed the gradient poorly.", "At Se, a coarser mesh of k-points may change the gradient by up to a quarter, or by 0.04 × 10²¹ V/m² where it is small."]}, "run_times": {"this_property": ["r²SCAN single point with electric field gradients (8 atoms, 2,916 k-points, 800 eV cutoff): 31 s on 16 vCPUs (AMD EPYC).", "r²SCAN single point with electric field gradients (8 atoms, 1,372 k-points, 800 eV cutoff): 82 s on 4 vCPUs (Intel Xeon).", "r²SCAN single point (8 atoms, 864 k-points): 40 s on 4 vCPUs (Intel Xeon).", "Together these used 16 vCPU-minutes."]}}